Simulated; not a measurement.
{"formula": "FePd2", "space_group": "Immm", "property": "optical response and colour of a metal", "method": {"name": "r²SCAN", "program": "dft", "known_error": "In our tests on 21 metals, its reflectance near 633 nm missed the measured one by 4 percentage points in the median, but by 19 to 28 in copper, TiN and AuAl₂, and in an earlier test by 38 in VN."}, "notes": ["The spectrum is that of independent particles, without local fields or spin–orbit coupling. The free electrons' damping isn't calculated, but taken as 0.1 eV. The transitions between bands are smeared by 0.1 eV, and their lifetimes, which would smooth peaks and dips, are left out.", "A reflectance is a flat surface's at normal incidence, and the colour is that of its mirror reflection in daylight. They and ε are means over polarisations. The film is free-standing and has that mean ε, and the sunlight is AM1.5G. The sphere is far smaller than the wavelength, and a value for a range is a mean over photon energy.", "These are the figures of the magnetic order that is given, and can change much with that order. The plasma energy and colour can be far off if the moments are false.", "The lowest plasmon is taken as the first energy at which ε₁ rises through zero with an ε₂ under 2, or under 5 if that zero is sharp.", "The remaining notes are on the crystal's structure and ground state.", "r²SCAN can give a metal moments that are too large, or that the real one lacks, and can choose the wrong order."], "values": {"unscreened_plasma_energy_of_free_electrons_eV": 6.11, "least_unscreened_plasma_energy_over_polarisations_eV": 5.58, "polarisation_of_plasmon_and_onset": "along a", "lowest_plasmon_eV": null, "interband_onset_eV": null, "reflectance_percent": {"450 nm": 64, "550 nm": 66, "633 nm": 64, "650 nm": 64}, "permittivity_at_633_nm": {"ε1": -5.4, "ε2": 32}, "interband_ε2": {"0.5 eV": 26, "0.75 eV": 20, "1 eV": 23, "1.25 eV": 31, "1.5 eV": 28, "2 eV": 31, "3 eV": 14, "5 eV": 5.4}, "plasmonic_quality_−ε1/ε2_at_633_nm": 0.17, "colour_CIELAB": {"L*": 85, "a*": -1, "b*": 1, "C*": 1}, "sunlight_absorbed_by_an_opaque_piece_percent": 35, "daylight_through_a_10_nm_film_percent": 15, "width_of_hyperbolic_range_eV": 0.0, "absorption_of_a_small_sphere_in_water_um2_per_um3": {"400 to 700 nm": 12, "700 to 1350 nm": 4.5}, "mean_interband_ε2_from_800_to_2500_nm": 25}, "structure": {"cell": {"a": 2.814, "b": 3.544, "c": 8.553}, "sites": [["Fe", "2a", 0, 0, 0], ["Pd", "4i", 0, 0, 0.3413]], "relaxed_in": "r²SCAN", "starting_structure": "a calculated one from the Alexandria database"}, "ground_state": {"method": "r²SCAN", "program": "dft", "energy_above_hull_meV_per_atom": 0, "magnetic_order": "ferromagnetic"}, "notes_on_the_results": {"notes": ["The free electrons' plasma energy is 6.11 eV (6.6 along a, 6.1 along b and 5.6 along c). The plasmon is given for light polarised along a, where the crystal conducts best. That polarisation's ε₁ first rises through zero at 1.45 eV, but with an ε₂ of 27 that is too damped to count as a plasmon. That polarisation has no plasmon up to 24 eV.", "Up to 8 eV, the mean ε₂ of the transitions between bands has a local peak of 35 at 1.8 eV. For light polarised along a, the ε₂ of the transitions between bands is already over 1 at 0.3 eV, the lowest energy that is looked at, so no onset is given.", "At 633 nm, depending on the polarisation, it reflects 65% along a, 63% along b and 65% along c, a contrast of 2 points.", "The absorption of a small sphere of it in water has no strong, clear peak between 0.5 and 5 eV, but rises to 98 μm² per μm³ by 5 eV. The sphere's plasmon needs ε₁ near −3.5 and a small ε₂.", "From 0.98 eV to 1.50 eV, ε₁ is negative for one polarisation and positive for another, and that is the widest of several such stretches. But to count as hyperbolic it has to be larger in size than ε₂ in both, and no such range is 0.05 eV wide. Within that stretch it comes nearest at 1.10 eV, where ε is −11 + 25i along a, −5.8 + 35i along b and 11 + 28i along c."]}, "run_times": {"this_property": ["r²SCAN single point with independent-particle optics (3 atoms, 5,184 k-points, 29 empty bands, spin-polarised): 3.4 min on 16 vCPUs (AMD EPYC)."]}}